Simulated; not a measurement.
{"formula": "SnO2", "space_group": "P4_2/mnm", "property": "relaxed structure and ground state", "method": {"name": "B3LYP", "program": "dft", "in_general": "The crystal is relaxed with density functional theory in a plane-wave PAW code, using B3LYP, a hybrid functional that was fitted to molecules, with a fifth of exact exchange, with spin. DFT starts from a learned potential's guess (PET-MAD or PET-OMat) where that lies near the starting structure, and from the starting structure too where the guess goes far. A few collinear magnetic orders are tried wherever a moment survives, and the relaxation keeps the starting symmetry unless such an order lowers it. All this is at 0 K, for perfectly ordered crystals, without zero-point energy, spin–orbit coupling, a Hubbard U or long-range dispersion forces. Here r²SCAN relaxes each crystal first and searches its magnetic orders. B3LYP then relaxes it again on a coarser k-mesh, and its energy is corrected to the usual mesh by the change that r²SCAN shows between the two. In HSE06, where we tested it, that leaves an error of about 2 meV per atom in an insulator, and up to 20 in a metal. Where both functionals give a crystal no moments and a gap of over 0.15 eV, and r²SCAN shows that the coarser mesh displaces its structure, that is corrected in the same way."}, "values": {"volume_Å3_per_atom": 12.35, "density_g_per_cm3": 6.75, "formation_energy_eV_per_atom": -1.659, "band_gap_eV": 2.83, "least_direct_gap_eV": 2.83, "magnetic_order": "none"}, "structure": {"cell": {"a": 4.801, "c": 3.215}, "sites": [["Sn", "2a", 0, 0, 0], ["O", "4f", 0.3063, 0.3063, 0]], "relaxed_in": "B3LYP", "starting_structure": "a measured one from the Crystallography Open Database", "before_relaxation": {"space_group": "P4_2/mnm", "cell": {"a": 4.737, "c": 3.186}, "sites": [["Sn", "2a", 0, 0, 0], ["O", "4f", 0.3056, 0.3056, 0]]}}, "measured": ["Measured at an unlisted temperature: a = 4.737 Å and c = 3.186 Å (Bolzan et al., Acta Crystallographica B, 1997; COD 2101853). The relaxed volume is 3.7% larger. In the measured cell, the relaxed fractional coordinates put every atom within 0.01 Å of its measured place."], "notes_on_the_results": {"notes": ["Relaxed SnO₂: space group P4_2/mnm, 6 atoms in the primitive cell, 12.35 Å³ per atom, 6.75 g/cm³", "Neighbours: Sn has 6 O at 2.08 Å [SnO₆ octahedron, angles 79 to 101°]. O has 3 Sn at 2.08 Å. The shortest Sn–Sn distance is 3.22 Å.", "Formation energy: −1.659 eV per atom, from grey Sn (space group Fd-3m) and O₂ molecules.", "Magnetism: no moments.", "r²SCAN had relaxed the crystal to 12.09 Å³ per atom.", "Band gap (B3LYP): 2.83 eV, direct, at Γ. On this structure r²SCAN's gap is 1.53 eV, and direct."]}, "run_times": {"this_calculation": ["r²SCAN single point, 4 runs (6 atoms): from 2 s (64 k-points) to 7 s (175 k-points, spin-polarised) on 4 vCPUs (Intel Xeon), summing to 17 s.", "r²SCAN relaxation (6 atoms, 175 k-points, 4 steps): 6 s on 4 vCPUs (Intel Xeon).", "B3LYP relaxation (6 atoms, 64 k-points, 6 steps): 29 s on 16 vCPUs (Intel Xeon).", "r²SCAN single point with band energies, 2 runs (6 atoms, 175 k-points): 2 s (bands at 3 k-points) and 5 s (bands at 93 k-points) on 4 vCPUs (Intel Xeon).", "B3LYP single point (6 atoms, 175 k-points): 24 s on 16 vCPUs (Intel Xeon).", "Together these used 16 vCPU-minutes."]}}